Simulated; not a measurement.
{"formula": "CdIn2O4", "space_group": "Fd-3m", "property": "relaxed structure and ground state", "method": {"name": "rVV10", "program": "VASP 6.6.1", "in_general": "The crystal is relaxed with density functional theory in VASP, a plane-wave PAW code, using rVV10, a nonlocal van der Waals functional, with spin. DFT starts from a learned potential's guess (PET-MAD or PET-OMat) where that lies near the starting structure, and from the starting structure too where the guess goes far. A few collinear magnetic orders are tried wherever a moment survives, and the relaxation keeps the starting symmetry unless such an order lowers it. All this is at 0 K, for perfectly ordered crystals, without zero-point energy, spin–orbit coupling or a Hubbard U. VASP gives the energies, forces and stresses, and our own optimiser moves the atoms and the cell, with the stress corrected for the finite cutoff.", "caveats": ["It is calculated as a normal spinel, with all the Cd on the tetrahedral sites. Real samples can be partly inverted."]}, "structure": {"origin_choice": 2, "cell": {"a": 9.342}, "sites": [["Cd", "8a", 0.125, 0.125, 0.125], ["In", "16d", 0.5, 0.5, 0.5], ["O", "32e", 0.2629, 0.2629, 0.2629]], "relaxed_in": "rVV10", "starting_structure": "a measured one from the Crystallography Open Database", "before_relaxation": {"space_group": "Fd-3m", "origin_choice": 2, "cell": {"a": 9.166}, "sites": [["Cd", "8a", 0.125, 0.125, 0.125], ["In", "16d", 0.5, 0.5, 0.5], ["O", "32e", 0.26, 0.26, 0.26]]}}, "values": {"volume_Å3_per_atom": 14.56, "density_g_per_cm3": 6.62, "formation_energy_eV_per_atom": -1.593, "band_gap_eV": 0.73, "least_direct_gap_eV": 0.79, "magnetic_order": "none"}, "measured": ["Measured at an unlisted temperature: a = 9.166 Å (Zeitschrift für Kristallographie 140, 410, 1974; COD 8104161). The relaxed volume is 5.9% larger. In the measured cell, the relaxed fractional coordinates put every atom within 0.05 Å of its measured place."], "notes_on_the_results": {"notes": ["Relaxed CdIn₂O₄: space group Fd-3m, 14 atoms in the primitive cell, 14.56 Å³ per atom, 6.62 g/cm³", "Neighbours: Cd has 4 O at 2.23 Å [CdO₄ tetrahedron]. In has 6 O at 2.22 Å [InO₆ octahedron, angles 84 to 96°]. O has 3 In at 2.22 Å and 1 Cd at 2.23 Å. The shortest In–In distance is 3.30 Å and Cd–In 3.87 Å.", "Formation energy: −1.593 eV per atom, from hcp Cd (space group P6_3/mmc), fcc In (space group Fm-3m, not its usual form) and O₂ molecules.", "Magnetism: no moments survive from a start with parallel spins.", "Band gap (rVV10): 0.73 eV, indirect, from L to Γ. The least direct gap is 0.79 eV, at Γ."]}, "run_times": {"this_calculation": ["VASP, rVV10 single point, 3 runs (14 atoms): from 69 s (5×5×5 k-mesh) to 81 s (128 k-points) on 16 vCPUs, summing to 3.7 min.", "The learned potential PET-OMat, finite-difference Hessian to precondition DFT's relaxation (14 atoms): 13 s on 4 vCPUs (AMD EPYC).", "VASP, rVV10 relaxation (14 atoms, 4×4×4 k-mesh, 3 steps): 2.0 min on 16 vCPUs (Intel Xeon).", "VASP, rVV10 single point with band energies (14 atoms, 5×5×5 k-mesh, bands at 46 k-points): 3.5 min on 16 vCPUs (Intel Xeon).", "Together these used 2.5 vCPU-hours."]}}